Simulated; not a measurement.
{"material": "amorphous SiO₂/largely crystalline HfO₂ with an oxide layer of Sc, at 3.6×10¹⁴ cations/cm²", "family": "thinner and thicker dipole layers between amorphous silica and largely crystalline hafnia", "design": {"dopant": "Sc", "codopant": null, "share": 50, "cations": 4}, "added_cations_1e14_per_cm2": {"Sc": 3.63}, "method": "Learned potentials made this structure. NEP89 quenched the two films, and PET-MAD relaxed them, and then, with every mass set to 25 u, melted the middle of the stack at 5000 K, held it at 3200 K for 4.5 ps, cooled it to 1400 K in 9 ps and then to 100 K, and relaxed it. r²SCAN at 500 eV (PAW, Γ point, dipole correction) then relaxed it for up to 12 steps, towards 0.12 eV/Å. Atoms tagged 0 stayed where the potentials put them, and those tagged 2 moved as one body. The undoped stacks' and crystalline oxides' values were calculated beforehand in the DFT code, with the same PAW files. A threshold shift is the vacuum step of a blank, which is the same stack with a layer of HfO₂, less this stack's. The blank's layer has as many cations as this one. What HSE06 adds to the blank is taken from a blank with eight. No cell was tested for whether bonds still join the silica to the hafnia.", "check_against_measurements": "At this dose the method failed its check. With La, Al and Y, mean shifts from the blank were 0.165 V off, where predicting no shift gives 0.166, though the three came out in the measured order. From the stack with no layer, which wasn't the check's zero, they were 0.05 V off. The measured values were interpolated or scaled from other doses, and the other elements and quantities are unchecked at this one. Measured with Sc alone, in other stacks: −0.05 V for a whole film of its oxide, with fixed charge taken out (Adachi et al., ECS Transactions 11(4), 157, 2007).", "limits": "There is no silicon channel, gate metal or fixed charge, and the layer was put at the interface by hand. The potentials have no explicit long-range electrostatics. PET-MAD's energies favour large dipoles more than r²SCAN's do, so it probably exaggerates differences between layers. The slab's free faces can set its gap. The melt's height is fixed by an assumed volume for each oxide, which the added thickness mostly repeats.", "note": "This is one small glass. Its step scatters from glass to glass by 0.6 to 1.2 V, depending on the layer, so only the mean of many is a prediction. A state's shares are as the DFT code divides it among the atoms, and another division would give other shares.", "zero_of_the_shifts": "The blank only adds HfO₂ to HfO₂, which should shift nothing, yet its vacuum step lies 0.21 ± 0.05 V from that of the stack with no layer, for an unknown cause. So the zero of these shifts is unsure by about that much, and those from the blank were mostly more negative than the measured ones. This layer's mean shift is negative from the blank and positive from the stack with no layer, so the calculation doesn't show which way it moves a threshold.", "threshold_shift_of_all_cells_V": {"mean": -0.007, "standard_error": 0.067, "cells": 128, "mean_from_the_stack_with_no_layer": 0.206}, "r2SCAN": {"vacuum_step_hafnia_less_silica_eV": -0.978, "slab_gap_eV": 4.487, "highest_filled_state_shares": {"O": 0.94, "Si": 0.01, "Hf": 0.04, "Sc": 0.01}, "lowest_empty_state_shares": {"O": 0.38, "Si": 0.0, "Hf": 0.57, "Sc": 0.05}, "threshold_shift_V": 0.315, "largest_force_left_eV_per_angstrom": 0.119, "dopants": {"Sc": {"effective_coordination_number": 4.48, "oxygen_bond_angstrom": 2.044, "share_of_its_oxygens_on_Si": 0.6, "share_of_its_oxygens_on_Hf": 0.53}}, "Si_O_Si_bridges": 43, "oxygens_on_one_Si": 10, "O_O_bonds": 0}, "structure_from_the_learned_potentials": {"cell_angstrom": [10.5, 10.5, 28.0], "elements": "O O O O O O O O O Si O O Si Si O Si Si Si O O O O O O O Si O O O O O Si O O O O O O O O O O Si Si Si O Si O O O Si O O O Si Si O O Si Si Si O Si O Si Si O O Si O Si Si O Hf O O Hf Hf Hf O O Hf Hf O O O O Hf O O O O Hf Hf Hf Hf Hf O O O O Hf Hf O O O Hf O Hf O O O Hf Hf O O Hf O O Hf O Hf O O O Hf Hf O O O O O O Hf O O O O O O O O O O O Sc O O Sc O Sc O Sc O", "tags": "0110111011010100010100100010011100100001110011011111110100010000010011112111221212211112112211111122211222221222112122222212122111112212221211111111111111", "positions_angstrom": [[2.528, 2.356, 7.976], [2.837, 7.708, 11.043], [9.513, 0.083, 10.857], [9.384, 2.866, 5.703], [2.968, 2.108, 12.659], [0.496, 3.195, 12.502], [9.304, 9.348, 13.244], [5.701, 1.542, 8.361], [4.548, 2.39, 10.758], [2.472, 8.543, 9.702], [9.777, 0.232, 5.972], [0.705, 6.325, 11.251], [1.121, 2.605, 8.75], [9.637, 0.201, 12.466], [4.651, 5.591, 5.433], [5.046, 5.304, 8.587], [5.757, 1.38, 6.748], [10.055, 9.451, 9.879], [10.267, 6.33, 7.788], [8.578, 1.374, 12.792], [6.161, 8.542, 8.09], [0.676, 4.146, 8.593], [2.755, 8.615, 15.457], [8.3, 8.687, 6.421], [2.06, 7.514, 8.574], [2.782, 2.344, 6.357], [1.419, 8.071, 13.245], [6.246, 7.569, 5.648], [6.214, 5.723, 7.556], [9.406, 8.046, 10.37], [1.19, 9.497, 9.962], [9.618, 6.603, 11.005], [2.756, 3.814, 5.669], [6.211, 10.37, 6.274], [7.143, 2.127, 10.545], [10.495, 1.789, 7.908], [9.468, 9.701, 8.427], [2.093, 6.323, 6.264], [4.251, 1.66, 6.135], [3.863, 9.186, 9.202], [1.36, 2.107, 10.31], [5.626, 8.561, 10.95], [6.706, 8.83, 6.594], [8.045, 3.649, 6.289], [1.953, 6.974, 12.165], [4.998, 3.924, 13.168], [3.29, 5.213, 6.252], [9.203, 3.202, 17.283], [0.786, 0.637, 12.666], [4.828, 6.657, 9.445], [4.558, 2.524, 12.391], [5.709, 4.063, 9.35], [4.273, 7.346, 13.236], [9.044, 6.425, 12.515], [1.117, 7.121, 7.302], [7.319, 2.176, 12.18], [1.428, 1.684, 5.708], [7.371, 4.934, 5.461], [9.78, 4.975, 8.554], [1.457, 2.056, 11.96], [6.162, 5.963, 5.95], [6.855, 2.518, 6.313], [9.676, 9.382, 6.856], [8.59, 4.231, 7.729], [10.389, 1.69, 6.276], [5.208, 8.249, 9.402], [3.717, 4.89, 7.782], [0.492, 8.458, 6.611], [4.984, 8.618, 12.498], [9.17, 5.406, 10.002], [5.784, 2.486, 9.7], [6.525, 4.393, 13.749], [3.552, 9.136, 22.567], [5.285, 1.748, 18.409], [5.889, 1.618, 12.794], [3.581, 5.56, 15.469], [1.803, 2.736, 22.137], [1.803, 7.985, 22.134], [0.022, 4.682, 16.929], [7.054, 6.696, 22.503], [7.014, 0.258, 18.896], [3.552, 5.321, 21.036], [5.303, 7.984, 22.135], [0.247, 5.27, 14.987], [7.052, 2.777, 18.544], [1.591, 6.179, 16.942], [7.034, 5.589, 18.939], [0.056, 0.071, 21.036], [0.037, 5.568, 18.89], [8.706, 5.738, 16.911], [0.05, 3.886, 22.56], [5.301, 9.451, 20.747], [1.936, 1.599, 18.293], [5.339, 6.978, 18.391], [3.563, 4.376, 17.242], [8.01, 7.884, 13.805], [7.122, 4.251, 17.126], [3.374, 8.14, 18.396], [0.054, 6.697, 22.503], [3.554, 1.446, 22.509], [1.803, 4.2, 20.745], [7.008, 9.597, 17.012], [3.646, 9.648, 17.05], [8.805, 9.455, 20.743], [1.805, 1.474, 20.555], [8.806, 6.726, 20.549], [8.803, 2.734, 22.13], [0.054, 9.138, 22.561], [8.725, 1.495, 18.325], [7.05, 3.884, 22.556], [5.299, 1.472, 20.549], [7.054, 1.445, 22.5], [8.77, 6.951, 18.487], [1.566, 7.224, 18.589], [5.303, 6.723, 20.551], [7.893, 8.277, 15.672], [5.301, 2.735, 22.13], [8.802, 4.203, 20.742], [8.808, 1.475, 20.547], [0.052, 5.32, 21.035], [1.805, 6.722, 20.551], [7.053, 0.068, 21.034], [0.104, 0.839, 18.825], [3.553, 3.887, 22.562], [7.018, 3.825, 15.167], [7.052, 5.32, 21.035], [3.553, 0.069, 21.04], [1.657, 3.417, 17.184], [5.327, 0.332, 16.87], [3.909, 9.828, 12.743], [3.68, 5.598, 18.829], [3.549, 0.277, 18.874], [1.806, 9.449, 20.743], [8.804, 7.987, 22.131], [5.181, 3.248, 16.964], [3.552, 6.695, 22.507], [0.053, 1.445, 22.506], [5.3, 4.201, 20.74], [7.12, 8.134, 18.446], [7.053, 9.136, 22.56], [10.379, 8.172, 18.375], [2.289, 0.567, 16.621], [5.248, 8.273, 16.618], [3.541, 2.815, 18.726], [5.642, 5.749, 16.866], [2.329, 9.74, 13.838], [2.103, 5.659, 13.094], [8.448, 0.386, 16.742], [5.092, 6.834, 15.061], [6.653, 6.034, 13.918], [2.002, 6.626, 14.989], [7.526, 3.746, 12.61], [0.144, 4.956, 13.085], [6.361, 8.799, 13.374]]}, "structure_after_r2SCAN": {"cell_angstrom": [10.5, 10.5, 28.0], "elements": "O O O O O O O O O Si O O Si Si O Si Si Si O O O O O O O Si O O O O O Si O O O O O O O O O O Si Si Si O Si O O O Si O O O Si Si O O Si Si Si O Si O Si Si O O Si O Si Si O Hf O O Hf Hf Hf O O Hf Hf O O O O Hf O O O O Hf Hf Hf Hf Hf O O O O Hf Hf O O O Hf O Hf O O O Hf Hf O O Hf O O Hf O Hf O O O Hf Hf O O O O O O Hf O O O O O O O O O O O Sc O O Sc O Sc O Sc O", "tags": "0110111011010100010100100010011100100001110011011111110100010000010011112111221212211112112211111122211222221222112122222212122111112212221211111111111111", "positions_angstrom": [[2.528, 2.356, 7.976], [2.858, 7.83, 10.988], [9.521, 0.166, 10.82], [9.384, 2.866, 5.703], [2.948, 2.13, 12.62], [0.464, 3.191, 12.44], [9.258, 9.368, 13.148], [5.701, 1.542, 8.361], [4.513, 2.34, 10.7], [2.466, 8.612, 9.637], [9.777, 0.232, 5.972], [0.741, 6.432, 11.13], [1.121, 2.605, 8.75], [9.615, 0.245, 12.434], [4.651, 5.591, 5.433], [5.046, 5.304, 8.587], [5.757, 1.38, 6.748], [10.055, 9.506, 9.875], [10.267, 6.33, 7.788], [8.544, 1.396, 12.779], [6.161, 8.542, 8.09], [0.676, 4.146, 8.593], [2.727, 8.49, 15.399], [8.3, 8.687, 6.421], [2.06, 7.514, 8.574], [2.782, 2.344, 6.357], [1.414, 8.076, 13.188], [6.246, 7.569, 5.648], [6.214, 5.723, 7.556], [9.377, 8.115, 10.365], [1.186, 9.56, 9.901], [9.647, 6.664, 10.944], [2.756, 3.814, 5.669], [6.211, 10.37, 6.274], [7.127, 2.061, 10.489], [10.495, 1.789, 7.908], [9.468, 9.701, 8.427], [2.093, 6.323, 6.264], [4.251, 1.66, 6.135], [3.858, 9.225, 9.103], [1.36, 2.088, 10.291], [5.558, 8.64, 10.941], [6.706, 8.83, 6.594], [8.045, 3.649, 6.289], [2.0, 7.035, 12.082], [4.987, 3.952, 13.008], [3.29, 5.213, 6.252], [9.22, 3.183, 16.998], [0.758, 0.653, 12.663], [4.831, 6.672, 9.436], [4.533, 2.519, 12.325], [5.698, 4.064, 9.362], [4.158, 7.322, 13.097], [9.089, 6.454, 12.451], [1.117, 7.121, 7.302], [7.296, 2.168, 12.114], [1.428, 1.684, 5.708], [7.371, 4.934, 5.461], [9.78, 4.975, 8.554], [1.442, 2.054, 11.938], [6.162, 5.963, 5.95], [6.855, 2.518, 6.313], [9.676, 9.382, 6.856], [8.59, 4.231, 7.729], [10.389, 1.69, 6.276], [5.183, 8.275, 9.386], [3.717, 4.89, 7.782], [0.492, 8.458, 6.611], [4.887, 8.653, 12.482], [9.181, 5.433, 9.992], [5.77, 2.478, 9.682], [6.521, 4.415, 13.547], [3.59, 9.154, 22.269], [5.31, 1.8, 18.122], [5.867, 1.628, 12.75], [3.706, 5.513, 15.248], [1.841, 2.753, 21.839], [1.842, 8.002, 21.836], [0.036, 4.653, 16.7], [7.093, 6.713, 22.205], [7.059, 0.265, 18.599], [3.59, 5.338, 20.738], [5.341, 8.001, 21.837], [0.302, 5.328, 14.81], [7.09, 2.778, 18.284], [1.771, 5.973, 16.754], [7.093, 5.602, 18.661], [0.095, 0.088, 20.738], [0.071, 5.562, 18.606], [8.761, 5.727, 16.644], [0.089, 3.904, 22.262], [5.34, 9.468, 20.449], [1.938, 1.531, 17.947], [5.416, 6.986, 18.122], [3.472, 4.355, 16.998], [8.001, 7.87, 13.685], [7.158, 4.273, 16.881], [3.454, 8.118, 18.172], [0.092, 6.714, 22.205], [3.592, 1.464, 22.211], [1.842, 4.217, 20.447], [7.04, 9.642, 16.768], [3.722, 9.631, 16.825], [8.844, 9.472, 20.445], [1.843, 1.491, 20.257], [8.844, 6.743, 20.251], [8.841, 2.751, 21.832], [0.092, 9.155, 22.263], [8.757, 1.498, 18.033], [7.088, 3.902, 22.258], [5.338, 1.489, 20.251], [7.092, 1.462, 22.202], [8.82, 6.986, 18.176], [1.66, 7.181, 18.289], [5.341, 6.74, 20.253], [7.991, 8.219, 15.549], [5.34, 2.752, 21.832], [8.841, 4.22, 20.444], [8.847, 1.492, 20.249], [0.091, 5.337, 20.737], [1.844, 6.739, 20.253], [7.092, 0.086, 20.736], [0.132, 0.796, 18.525], [3.591, 3.905, 22.264], [7.052, 3.825, 14.936], [7.09, 5.337, 20.736], [3.591, 0.087, 20.742], [1.617, 3.309, 16.887], [5.36, 0.385, 16.604], [3.838, 9.86, 12.838], [3.752, 5.577, 18.553], [3.553, 0.265, 18.57], [1.844, 9.466, 20.445], [8.843, 8.004, 21.833], [5.209, 3.352, 16.763], [3.591, 6.712, 22.208], [0.092, 1.463, 22.208], [5.339, 4.218, 20.442], [7.173, 8.162, 18.202], [7.092, 9.153, 22.262], [10.484, 8.127, 18.003], [2.331, 0.498, 16.229], [5.303, 8.331, 16.383], [3.51, 2.775, 18.414], [5.826, 5.861, 16.562], [2.227, 9.775, 13.925], [2.13, 5.646, 12.908], [8.485, 0.406, 16.436], [5.164, 6.862, 14.86], [6.663, 6.046, 13.682], [2.108, 6.57, 14.801], [7.506, 3.762, 12.408], [0.172, 4.991, 12.931], [6.248, 8.728, 13.424]]}, "run_times": ["melt and quench of 2 cells with the learned potential PET-MAD, 64 runs (154 atoms): 1,883 to 4,346 s each on 4 vCPUs (AMD EPYC, Intel Xeon).", "r²SCAN relaxation, 128 runs (154 atoms): 101 to 874 s each on 16 vCPUs (AMD EPYC, Intel Xeon).", "HSE06 single point, 4 runs (154 atoms): 328 to 434 s each on 16 vCPUs (AMD EPYC)."]}